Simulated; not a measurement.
{"formula": "YRu2Zn2B", "space_group": "P4/mmm", "property": "electric field gradients and quadrupole couplings", "method": {"name": "r²SCAN", "program": "dft", "known_error": "In our tests on 74 crystals, 83 quadrupole couplings of various elements lay typically 10% from the measured ones, and within 25% four times in five, though small ones can be far off."}, "notes": ["The gradients are for atoms at rest. Vzz is the tensor's principal value of largest size. A coupling is the size of eQVzz/h, for the isotope's tabulated quadrupole moment Q (Stone, IAEA, INDC(NDS)-0833, 2021)."], "caution": "Some of these results are doubtful; see the notes after them.", "structure": {"cell": {"a": 4.176, "c": 5.296}, "sites": [["Y", "1a", 0, 0, 0], ["Ru", "2e", 0, 0.5, 0.5], ["Zn", "2h", 0.5, 0.5, 0.2289], ["B", "1b", 0, 0, 0.5]], "relaxed_in": "r²SCAN", "starting_structure": "a calculated one from the Alexandria database"}, "values": {"sites": {"Y": {"Vzz_1e21_V_per_m2": -9.25, "asymmetry": 0.0}, "Ru": {"Vzz_1e21_V_per_m2": 12.0, "asymmetry": 0.46, "isotope": "101Ru", "quadrupole_coupling_size_MHz": 133, "highest_NQR_line_MHz": 38.5}, "Zn": {"Vzz_1e21_V_per_m2": -1.07, "asymmetry": 0.0, "isotope": "67Zn", "quadrupole_coupling_size_MHz": 3.16, "highest_NQR_line_MHz": 0.948}, "B": {"Vzz_1e21_V_per_m2": 1.54, "asymmetry": 0.0, "Vzz_axis": "along c", "isotope": "11B", "quadrupole_coupling_size_MHz": 1.52, "highest_NQR_line_MHz": 0.758}}}, "ground_state": {"method": "r²SCAN", "program": "dft", "energy_above_hull_meV_per_atom": 0, "magnetic_order": "none"}, "notes_on_the_results": {"notes": ["By Löwdin's projections, B's p orbital along the axis of Vzz holds 0.76 electrons, and the two across it 0.93 each on average. These counts move charge from anions to cations, so they compare only between sites with like neighbours, and to about 0.03 electron. In our tests an imbalance of under 0.2 electron followed the gradient poorly.", "At Y, Ru and Zn, a coarser mesh of k-points may change the gradient by up to a quarter, or by 0.04 × 10²¹ V/m² where it is small."]}, "run_times": {"this_property": ["r²SCAN single point with electric field gradients (6 atoms, 4,312 k-points): 12 s on 16 vCPUs (AMD EPYC).", "r²SCAN single point with electric field gradients (6 atoms, 1,936 k-points): 18 s on 4 vCPUs (AMD EPYC).", "r²SCAN single point (6 atoms, 972 k-points): 13 s on 4 vCPUs (AMD EPYC).", "Together these used 5.3 vCPU-minutes."]}}